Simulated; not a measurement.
{"formula": "PtGa2I4Br4", "space_group": "C2/m", "property": "relaxed structure and formation energy", "method": {"name": "r²SCAN+rVV10", "program": "our DFT code", "known_error": "On crystals of molecules or chains in our tests, it missed measured formation enthalpies by 0.07 eV per atom and volumes by 3% on average. Its competing phases and elements may have used any of our builds. Put on one zero, their energies agreed within 0.13 meV per atom in nine of ten, but about one magnetic run in fifty ended in another state."}, "notes": ["The values with spin–orbit coupling rest on a further run, with no atom moved. All the others leave it out. In our tests on six compounds, our DFT code and VASP differed by 0.01 eV per atom on average in the coupling's effect on the formation energy.", "The hull is built from a list of measured and predicted phases of these elements, in the same method. Most of those were relaxed by a learned potential and then loosely by DFT, which in a few left the potential's cell as it was.", "In our tests the cohesive energies of 22 transition metals missed by 0.4 eV per atom on average, and a compound carries its elements' errors in proportion.", "The cohesive energy is relative to free atoms, and not to free molecules.", "A label such as Br1 counts that element's sites, in the structure's order.", "Our list of phases has no other structure of this formula, so none was compared.", "With spin–orbit coupling a gap in r²SCAN+rVV10 is usually too narrow, so it needn't be nearer the real one than the gap without."], "caution": "Some of these results are doubtful; see the notes after them.", "values": {"formation_energy_eV_per_atom": -0.611, "energy_above_hull_meV_per_atom": 14, "cohesive_energy_eV_per_atom": 2.79, "band_gap_eV": 1.9, "gap_is_direct": true, "least_direct_gap_eV": 1.9, "density_g_per_cm3": 5.05, "volume_Å3_per_atom": 34.72, "magnetic_order": "none", "formation_energy_with_spin_orbit_eV_per_atom": -0.593, "band_gap_with_spin_orbit_eV": 1.76, "least_direct_gap_with_spin_orbit_eV": 1.77, "dimensions_of_bonding": 0, "is_polar": false, "nearest_neighbours_Å": {"Ga–Br": 2.29, "Pt–I": 2.61}, "neighbours": {"Pt": "4 I at 2.61 Å [PtI₄ square]", "Ga": "2 Br at 2.29 and 2.30 Å (114° apart) and 2 I at 2.63 Å [GaBr₂I₂ tetrahedron, angles 89 to 115°]", "I": "1 Pt at 2.61 Å and 1 Ga at 2.63 Å (Pt–I–Ga 90°)", "Br1": "1 Ga at 2.30 Å", "Br2": "1 Ga at 2.29 Å"}, "shortest_distances_of_other_pairs_Å": {"Pt–Ga": 3.7}, "lowest_mixture_of_other_formulas": [{"formula": "GaBr3", "space_group": "P2_1/c", "share_of_atoms": 0.485, "formation_energy_eV_per_atom": -0.912, "structure_is_from": "the Materials Project"}, {"formula": "Pt7I15", "space_group": "Im-3m", "share_of_atoms": 0.273, "formation_energy_eV_per_atom": -0.19, "structure_is_from": "our own calculations"}, {"formula": "GaI3", "space_group": "P2_1/c", "share_of_atoms": 0.237, "formation_energy_eV_per_atom": -0.543, "structure_is_from": "the Materials Project"}, {"formula": "Pt3Ga", "space_group": "P4/mbm", "share_of_atoms": 0.005, "formation_energy_eV_per_atom": -0.482, "structure_is_from": "the Materials Project"}], "energy_above_that_mixture_meV_per_atom": 14}, "structure": {"cell": {"a": 13.214, "b": 7.891, "c": 7.337, "beta": 93.25}, "sites": [["Pt", "2a", 0, 0, 0], ["Ga", "4i", 0.214, 0, 0.3484], ["I", "8j", 0.1172, 0.2334, 0.1516], ["Br", "4i", 0.1624, 0, 0.6433], ["Br", "4i", 0.386, 0, 0.3278]], "relaxed_in": "r²SCAN+rVV10", "before_relaxation": {"source": "a calculated one from the Open Quantum Materials Database", "space_group": "C2/m", "cell": {"a": 13.723, "b": 9.334, "c": 7.79, "beta": 95.97}, "sites": [["Pt", "2a", 0, 0, 0], ["Ga", "4i", 0.2178, 0, 0.3388], ["I", "8j", 0.1141, 0.1979, 0.1525], ["Br", "4i", 0.1841, 0, 0.6244], ["Br", "4i", 0.3814, 0, 0.2941]]}}, "notes_on_the_results": {"notes": ["DFT reaches this structure both by itself and after a learned potential has taken the relaxation's first steps. No distortion of lower symmetry was looked for, except any that an order of spins or orbitals brings, so the crystal may be unstable against one.", "Through its 4 I, Pt shares edges with 2 Ga. Through its 2 I and 2 Br, Ga shares an edge with 1 Pt.", "The strongest bonds, judged by their lengths, form separate PtGa₂I₄Br₄ groups, and the shortest contact between those is Pt–Br at 3.48 Å.", "The formation energy is relative to fcc Pt, α-Ga, solid I₂ and solid Br₂.", "No moments survive from a start with parallel spins.", "The band gap is direct, at the zone-boundary point k = (0.5, 0.5, 0). The valence bands are as high at the zone-boundary point k = (1, 0, −0.5), to within 0.01 eV. Here k is in the reciprocal axes of the conventional cell.", "In our tests on crystals of molecules, so narrow a gap in r²SCAN+rVV10 was typically 25 to 40% narrower than HSE06's."]}, "run_times": {"relaxation_and_ground_state": ["The learned potential PET-MAD, first guess at the structure, which DFT may not use (11 atoms): 9 s on 4 vCPUs (AMD EPYC).", "Our DFT code, r²SCAN+rVV10 single point, 3 runs (11 atoms): from 15 s (18 k-points) to 28 s (24 k-points, spin-polarised) on 4 vCPUs (Intel Xeon), summing to 67 s.", "Our DFT code, r²SCAN+rVV10 relaxation, 3 runs (11 atoms): from 9 s (24 k-points, 7 steps) to 14 s (18 k-points, 7 steps) on 16 vCPUs (Intel Xeon), summing to 36 s.", "Our DFT code, r²SCAN+rVV10 relaxation (11 atoms, 18 k-points, 2 steps): 19 s on 4 vCPUs (Intel Xeon).", "Our DFT code, r²SCAN+rVV10 single point with band energies, 2 runs (11 atoms, 24 k-points, bands at 67 k-points): 14 to 21 s each on 16 vCPUs (Intel Xeon).", "Our DFT code, r²SCAN+rVV10+SOC single point with band energies, 2 runs (11 atoms, 18 k-points): 14 s (bands at 10 k-points) and 17 s (with a search for the band edges over many further k-points) on 16 vCPUs (Intel Xeon).", "Together these used 34 vCPU-minutes."]}}